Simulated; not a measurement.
{"formula": "V2FeNi6", "space_group": "C2/m", "property": "magnetic ground state among collinear orders", "method": {"name": "r²SCAN", "program": "dft", "known_error": "On metals of V to Ni other than oxides and halides in our tests, it told rightly whether a magnet has a net moment or is an antiferromagnet in 82 of 96, made strong magnets' net moments 14% too large on average, and gave moments to 13 of 22 that have no magnetic order. Its competing phases and elements may have used any of our builds. Put on one zero, their energies agreed within 0.13 meV per atom in nine of ten, but about one magnetic run in fifty ended in another state."}, "notes": ["The moments are spins alone, and a site's is that within a sphere whose radius is about 0.4 of its atom's shortest bond.", "A label such as Ni1 counts that element's sites, in the structure's order.", "Moments that are too large can reverse the polarisation's sign, as they do in iron.", "r²SCAN puts the magnetic metals Cr, Fe and Co too low in energy beside many of their compounds, so one that has been made can seem unstable, most of all where that element is among its competing phases.", "In our tests r²SCAN made most magnetic metals' net moments too large, a few by over half. A weak moment can be several times too large, and even a large one may not be real."], "caution": "Some of these results are doubtful; see the notes after them.", "values": {"magnetic_order": "ferrimagnetic", "kind_of_order_is_decided_in_this_method": false, "net_moment_μB_per_formula_unit": 2.05, "magnetisation_T": 0.24, "site_moments_μB": {"V": -0.77, "Fe": 2.48, "Ni1": 0.17, "Ni2": 0.32, "Ni3": 0.3}, "spin_polarisation_at_fermi_level_percent": -37, "list_of_orders": [{"order": "parallel spins on Fe with V opposed", "energy_meV_per_magnetic_atom": 0}, {"order": "spins opposed in none of the Fe–Fe pairs at 3.46 Å and 1/6 at 5.65 Å", "energy_meV_per_magnetic_atom": 2.1}, {"order": "spins opposed in none of the Fe–Fe pairs at 3.46 Å and 1/3 at 5.65 Å", "energy_meV_per_magnetic_atom": 4.8}, {"order": "spins opposed in none of the Fe–Fe pairs at 3.46 Å and 2/3 at 5.65 Å", "energy_meV_per_magnetic_atom": 6.6}, {"order": "spins opposed in all of the Fe–Fe pairs at 3.46 Å and 1/3 at 5.65 Å", "energy_meV_per_magnetic_atom": 57}]}, "structure": {"cell": {"a": 10.739, "b": 3.461, "c": 5.653, "beta": 108.75}, "sites": [["V", "4i", 0.4394, 0, 0.6716], ["Fe", "2a", 0, 0, 0], ["Ni", "4i", 0.108, 0, 0.6659], ["Ni", "4i", 0.224, 0, 0.3333], ["Ni", "4i", 0.3324, 0, 0.9967]], "relaxed_in": "r²SCAN", "starting_structure": "a calculated one from the Alexandria database"}, "ground_state": {"method": "r²SCAN", "program": "dft", "energy_above_hull_meV_per_atom": 94}, "notes_on_the_results": {"notes": ["By their coarse meshes of k-points, the list's energies can be several meV off.", "The polarisation is averaged over about 0.1 eV, and is negative since it favours the minority spin.", "The magnetic order is undecided, since the lowest states are too close to rank with confidence. One of them has opposed spins and no net moment, and the values are for another. Spins are opposed in all of the Fe–V pairs at 2.47 Å and in none of the V–V pairs at 2.66 Å.", "This is the lowest state found from ten collinear starts. The list's distances and energies, per V or Fe atom, are from rougher runs with fewer k-points, on the structure relaxed from parallel spins. With the two compared states relaxed and with the full k-points, the best other state whose large spins aren't parallel lies 1.2 meV per V or Fe atom higher. The list leaves out further states, from +14.7 up."]}}